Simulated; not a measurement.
{"formula": "Sr2Ti6O13", "space_group": "C2/m", "property": "core-level binding energy in X-ray photoemission", "of": {"line": "Sr 3d5/2"}, "method": {"name": "HSE06 without the valence electrons' spin–orbit coupling, with a core electron taken out of one atom in a supercell of 84 atoms, and the valence electrons relaxed (ΔSCF)", "program": "dft", "known_error": "In our tests without moments, this calculation in HSE06 put 15 measured lines of elements past Ti too low by 0.4 to 2.8 eV, so only differences between one element's crystals should be set against measurements."}, "notes": ["The spins were started in the crystal's antiferromagnetic order, but without its U.", "Counted from the valence band's top, an energy tells as much of that top as of the atom's charge, and a spectrum that is counted from the Fermi level would lie higher.", "The energies are the calculation's own, with no measured line to set their scale. In the supercell, the DFT code's search for a lower state of the electrons was off. Satellites, vibrations and surfaces are left out.", "The remaining notes are on the crystal's structure and ground state.", "r²SCAN+U can choose the wrong magnetic order, or give one to a crystal that really has none.", "A U can give moments to a compound with one d electron that really has none, as it does the metal SrVO₃, and VO₂, whose ions really pair."], "structure": {"cell": {"a": 14.824, "b": 3.894, "c": 9.112, "beta": 98.34}, "sites": [["Sr", "4i", 0.4514, 0, 0.2212], ["Ti", "4i", 0.1209, 0, 0.0982], ["Ti", "4i", 0.1644, 0, 0.4436], ["Ti", "4i", 0.2446, 0, 0.7746], ["O", "2a", 0, 0, 0], ["O", "4i", 0.0648, 0, 0.2995], ["O", "4i", 0.1249, 0, 0.6205], ["O", "4i", 0.1656, 0, 0.9152], ["O", "4i", 0.2362, 0, 0.2493], ["O", "4i", 0.3005, 0, 0.5692], ["O", "4i", 0.376, 0, 0.8863]], "relaxed_in": "r²SCAN+U (U = 1.4 eV on Ti)", "starting_structure": "a measured one from the Crystallography Open Database"}, "values": {"binding_energy_from_the_valence_band_top_eV": 133.22, "counted_from": "the valence band's top"}, "ground_state": {"method": "r²SCAN+U", "program": "dft", "energy_above_hull_meV_per_atom": 16, "magnetic_order": "antiferromagnetic"}, "notes_on_the_results": {"notes": ["The same calculation in plain r²SCAN gives 135.25 eV. Part of that difference is the core's own, and alike in all of the element's crystals.", "The hole leaves the supercell charged. The DFT code adds 0.36 eV for its periodic images, with the electrons' permittivity of 4.9 to 6.2 that it gives in PBEsol+U."]}, "run_times": {"this_property": ["HSE06 single point (42 atoms, 16 k-points, spin-polarised): 2.6 min on 16 vCPUs (AMD EPYC).", "PBEsol+U DFPT permittivity and Born charges with their ground state (42 atoms, 75 k-points, 144-point k-mesh for the field's response in a reduced basis, spin-polarised): 20 min on 32 vCPUs (Intel Xeon).", "pydefect, image-charge correction: 2 s on 4 vCPUs (AMD EPYC).", "HSE06 ΔSCF core-level binding energy from a ground state and a core-hole run (84 atoms, 8 k-points, spin-polarised): 86 min on 32 vCPUs (Intel Xeon).", "r²SCAN+U single point (42 atoms, 16 k-points, spin-polarised): 21 s on 16 vCPUs (AMD EPYC).", "r²SCAN single point, 2 runs (42 atoms, 16 k-points, spin-polarised): 21 to 22 s each on 16 vCPUs (AMD EPYC).", "r²SCAN ΔSCF core-level binding energy from a ground state and a core-hole run (84 atoms, 8 k-points, spin-polarised): 5.7 min on 16 vCPUs (AMD EPYC).", "Together these used 60 vCPU-hours."]}}